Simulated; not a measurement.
{"formula": "Ag8Zn3Ga2", "space_group": "C2/m", "property": "electric field gradients and quadrupole couplings", "method": {"name": "r²SCAN", "program": "dft", "known_error": "In our tests on 74 crystals, 83 quadrupole couplings of various elements lay typically 10% from the measured ones, and within 25% four times in five, though small ones can be far off."}, "notes": ["The gradients are for atoms at rest. Vzz is the tensor's principal value of largest size. A coupling is the size of eQVzz/h, for the isotope's tabulated quadrupole moment Q (Stone, IAEA, INDC(NDS)-0833, 2021). A site's number counts its element's sites in the structure's order."], "caution": "Some of these results are doubtful; see the notes after them.", "values": {"sites": {"Ag1": {"Vzz_1e21_V_per_m2": 6.51, "asymmetry": 0.83}, "Ag2": {"Vzz_1e21_V_per_m2": -6.39, "asymmetry": 0.95}, "Ag3": {"Vzz_1e21_V_per_m2": -4.63, "asymmetry": 0.57}, "Zn1": {"Vzz_1e21_V_per_m2": -3.58, "asymmetry": 0.61, "isotope": "67Zn", "quadrupole_coupling_size_MHz": 10.6, "highest_NQR_line_MHz": 2.98}, "Zn2": {"Vzz_1e21_V_per_m2": 3.74, "asymmetry": 0.37, "isotope": "67Zn", "quadrupole_coupling_size_MHz": 11.0, "highest_NQR_line_MHz": 3.23}, "Ga": {"Vzz_1e21_V_per_m2": 3.72, "asymmetry": 0.88, "Vzz_axis": "along b", "isotope": "69Ga", "quadrupole_coupling_size_MHz": 15.4, "highest_NQR_line_MHz": 8.62}}}, "structure": {"cell": {"a": 11.348, "b": 7.489, "c": 5.382, "beta": 98.89}, "sites": [["Ag", "4i", 0.1954, 0, 0.2968], ["Ag", "4i", 0.4095, 0, 0.6315], ["Ag", "8j", 0.1199, 0.3127, 0.9215], ["Zn", "2a", 0, 0, 0], ["Zn", "4h", 0, 0.1734, 0.5], ["Ga", "4i", 0.1971, 0, 0.7785]], "relaxed_in": "r²SCAN", "starting_structure": "a calculated one from the Alexandria database"}, "ground_state": {"method": "r²SCAN", "program": "dft", "energy_above_hull_meV_per_atom": 81, "magnetic_order": "none"}, "notes_on_the_results": {"notes": ["By Löwdin's projections, Ga's p orbital along the axis of Vzz holds 0.93 electrons, and the two across it 1.08 each on average. These counts move charge from anions to cations, so they compare only between sites with like neighbours, and to about 0.03 electron. In our tests an imbalance of under 0.2 electron followed the gradient poorly.", "At Ag1, Ag2, Ag3, Zn1 and Zn2, a coarser mesh of k-points may change the gradient by up to a quarter, or by 0.04 × 10²¹ V/m² where it is small.", "Where the asymmetry is near 1, Vzz's sign and axis say little."]}, "run_times": {"this_property": ["r²SCAN single point with electric field gradients, 2 runs (13 atoms): 9 s (432 k-points) and 56 s (864 k-points) on 16 vCPUs.", "r²SCAN single point (13 atoms, 432 k-points): 49 s on 16 vCPUs (Intel Xeon).", "Together these used 30 vCPU-minutes."]}}